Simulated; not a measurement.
{"formula": "FeGe", "space_group": "P2_12_12_1", "property": "the elastic constants, and the bulk, shear and Young's moduli, in HSE06", "method": {"name": "small strains in HSE06, starting from the crystal as relaxed in HSE06", "program": "dft", "run_in": "HSE06", "in_general": "The crystal is relaxed in HSE06, with D3 dispersion if its ground state is in HSE06+D3 or has layers, chains or molecules, and strained slightly along each independent direction, in its magnetic order. Each cell's atoms are relaxed on a coarse k-mesh, and r²SCAN's change of stress on a fine one corrects for that, except in magnetic, correlated or nearly gapless insulators. The moduli are Hill's means at 0 K. The DFT code relaxes the crystal and each strained cell's atoms, and gives the stresses. Our own scripts combine them and fit the constants.", "caveats": ["Those differ slightly, which adds to the error of any difference between the runs, and can by itself fail a check."]}, "caution": "Some of these results are doubtful; see the notes after them.", "values": {"bulk_modulus_in_HSE06_in_GPa": null, "shear_modulus_in_HSE06_in_GPa": null, "Young's_modulus_in_HSE06_in_GPa": null}, "structure": {"cell": {"a": 4.716, "b": 4.829, "c": 4.904}, "sites": [["Fe", "4a", 0.1087, 0.1327, 0.0975], ["Ge", "4a", 0.0861, 0.6139, 0.9145]], "relaxed_in": "HSE06", "starting_structure": "a measured one from the Crystallography Open Database"}, "notes_on_the_results": {"notes": ["There are no reliable elastic constants in HSE06. A strained cell lies 1.6 meV per atom higher than it would if its stress were linear in the strain, so the stresses give no reliable elastic constants. That can happen where a strain lets an open shell's orbitals or spins settle into another state, or where the crystal is near an instability.", "A linear fit to the stresses all the same gives, in GPa, C₁₁ = 130, C₁₂ = 86.1, C₁₃ = 60.0, C₂₂ = 151, C₂₃ = 39.7, C₃₃ = 142, C₄₄ = 67.2, C₅₅ = 42.4, C₆₆ = 37.1 (atoms relaxed under strains of about 2%, x along a and y in the plane of a and b). Hill's mean of those gives a bulk modulus of 87.8 GPa and a shear modulus of 42.5 GPa. These numbers may be far off, and don't count as results."]}, "run_times": {"this_calculation": ["r²SCAN relaxation in a fixed cell for the elastic constants, 7 runs (8 atoms, 14×14×14 k-mesh, spin-polarised): from 9.0 min (5 steps) to 35 min (7 steps) on 16 vCPUs, summing to 2.7 h.", "HSE06 relaxation in a fixed cell for the elastic constants, 7 runs (8 atoms, 54 k-points, spin-polarised): from 3.3 min (4 steps) to 23 min (9 steps) on 16 vCPUs (AMD EPYC), summing to 73 min.", "r²SCAN single point for the elastic constants, 13 runs (8 atoms, spin-polarised): from 8 s (54 k-points) to 20 s (5×5×5 k-mesh) on 4 vCPUs (AMD EPYC), summing to 2.9 min.", "r²SCAN single point for the elastic constants, 7 runs (8 atoms, 14×14×14 k-mesh, spin-polarised): 2.9 to 5.7 min each on 16 vCPUs (AMD EPYC), summing to 29 min.", "HSE06 single point for the elastic constants, 6 runs (8 atoms, 5×5×5 k-mesh, spin-polarised): 3.9 to 11 min each on 16 vCPUs, summing to 33 min.", "Together these used 79 vCPU-hours."]}}